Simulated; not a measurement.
{"formula": "Cs2Li4BiAs", "space_group": "Pmm2", "property": "relaxed structure and formation energy", "method": {"name": "r²SCAN+rVV10", "program": "dft"}, "notes": ["A learned potential took the relaxation's first steps, and DFT finished it. No distortion of lower symmetry was looked for, except any that an order of spins or orbitals brings, so the crystal may be unstable against one.", "The values with spin–orbit coupling rest on a further run, with no atom moved. All the others leave it out.", "The hull is built from a list of measured and predicted phases of these elements, in the same method. Most of those were relaxed by a learned potential and then loosely by DFT, which in a few left the potential's cell as it was.", "Without spin–orbit coupling, which lowers free atoms of Tl, Pb, Bi and Po, the cohesive energy is too high.", "A label such as Cs1 counts that element's sites, in the structure's order.", "Our list of phases has no other structure of this formula, so none was compared.", "Its two gaps alone don't show whether spin–orbit coupling has inverted the bands.", "Without spin–orbit coupling, the gap in r²SCAN+rVV10 of a compound of Pb, Bi or Po can be far wider than the real one, as it is in PbTe and Bi₂Te₃.", "With spin–orbit coupling a gap in r²SCAN+rVV10 is usually too narrow, unless the bands are inverted, so it needn't be nearer the real one than the gap without."], "values": {"formation_energy_eV_per_atom": -0.657, "energy_above_hull_meV_per_atom": 39, "cohesive_energy_eV_per_atom": 2.36, "band_gap_eV": 0.74, "gap_is_direct": true, "least_direct_gap_eV": 0.74, "density_g_per_cm3": 4.04, "volume_Å3_per_atom": 29.63, "magnetic_order": "none", "formation_energy_with_spin_orbit_eV_per_atom": -0.65, "band_gap_with_spin_orbit_eV": 0.59, "least_direct_gap_with_spin_orbit_eV": 0.59, "dimensions_of_bonding": 3, "is_polar": true, "nearest_neighbours_Å": {"Li–Li": 2.55, "Li–As": 2.59, "Li–Bi": 2.81, "Cs–Li": 3.56}, "neighbours": {"Cs1": "8 Li (2 at 3.70, 2 at 3.72 and 4 at 3.97 Å), 2 As at 3.93 Å, 2 Bi at 4.10 Å and 6 Cs (4 at 4.53 and 2 at 4.67 Å) [2 more As at 4.46 Å]", "Cs2": "8 Li (2 at 3.56, 4 at 3.96 and 2 at 4.00 Å), 4 Bi (2 at 3.98 and 2 at 4.41 Å), 2 As at 4.07 Å and 4 Cs at 4.53 Å", "Li1": "3 Li (1 at 2.55 and 2 at 2.73 Å), 2 As at 2.68 Å, 1 Bi at 2.86 Å and 4 Cs (1 at 3.70, 1 at 3.72 and 2 at 3.96 Å)", "Li2": "1 As at 2.59 Å, 3 Li (2 at 2.73 and 1 at 2.96 Å), 2 Bi at 2.81 Å and 4 Cs (1 at 3.56, 2 at 3.97 and 1 at 4.00 Å)", "Bi": "6 Li (4 at 2.81 and 2 at 2.86 Å) and 4 Cs (2 at 3.98 and 2 at 4.10 Å) [2 more Cs at 4.41 Å]", "As": "6 Li (2 at 2.59 and 4 at 2.68 Å) and 4 Cs (2 at 3.93 and 2 at 4.07 Å)"}, "lowest_mixture_of_other_formulas": [{"formula": "Li3As", "space_group": "P6_3/mmc", "share_of_atoms": 0.5, "formation_energy_eV_per_atom": -0.815, "structure_is_from": "the Materials Project"}, {"formula": "Cs3Bi", "space_group": "Fm-3m", "share_of_atoms": 0.25, "formation_energy_eV_per_atom": -0.538, "structure_is_from": "the Materials Project"}, {"formula": "CsLi2Bi", "space_group": "Pmmn", "share_of_atoms": 0.25, "formation_energy_eV_per_atom": -0.619, "structure_is_from": "OQMD"}], "energy_above_that_mixture_meV_per_atom": 39}, "structure": {"cell": {"a": 4.672, "b": 7.29, "c": 6.96}, "sites": [["Cs", "1a", 0, 0, 0], ["Cs", "1d", 0.5, 0.5, 0.194], ["Li", "2g", 0, 0.175, 0.5015], ["Li", "2h", 0.5, 0.2971, 0.6595], ["Bi", "1b", 0, 0.5, 0.7318], ["As", "1c", 0.5, 0, 0.4549]], "relaxed_in": "r²SCAN+rVV10", "before_relaxation": {"source": "a calculated one from the Open Quantum Materials Database", "space_group": "Pmm2", "cell": {"a": 4.674, "b": 7.312, "c": 6.945}, "sites": [["Cs", "1a", 0, 0, 0], ["Cs", "1d", 0.5, 0.5, 0.1979], ["Li", "2g", 0, 0.175, 0.5042], ["Li", "2h", 0.5, 0.2975, 0.661], ["Bi", "1b", 0, 0.5, 0.736], ["As", "1c", 0.5, 0, 0.4581]]}}, "notes_on_the_results": {"notes": ["The formation energy is relative to bcc Cs, bcc Li, rhombohedral Bi and grey As.", "No moments survive from a start with parallel spins.", "The band gap is direct, at Γ."], "on_the_method": {"known_error": "On compounds with a large volume per atom in our tests, it missed measured formation enthalpies by 0.06 eV per atom and volumes by 1.7% on average. Its competing phases and elements may have used any of our builds. Put on one zero, their energies agreed within 0.13 meV per atom in nine of ten, but about one magnetic run in fifty ended in another state."}}, "run_times": {"relaxation_and_ground_state": ["The learned potential PET-MAD, first guess at the structure, which DFT may not use (8 atoms): 10 s on 4 vCPUs (AMD EPYC).", "r²SCAN+rVV10 single point, 3 runs (8 atoms): from 8 s (160 k-points) to 15 s (54 k-points) on 4 vCPUs, summing to 32 s.", "r²SCAN+rVV10 relaxation (8 atoms, 72 k-points, 6 steps): 13 s on 4 vCPUs (AMD EPYC).", "r²SCAN+rVV10 single point with band energies (8 atoms, 90 k-points, bands at 116 k-points): 10 s on 16 vCPUs (Intel Xeon).", "r²SCAN+rVV10 single point with band energies (8 atoms, 90 k-points, bands at 4 k-points): 6 s on 4 vCPUs (AMD EPYC).", "r²SCAN+rVV10+SOC single point with band energies, 2 runs (8 atoms, 54 k-points): 10 s (bands at 13 k-points) and 18 s (with a search for the band edges over many further k-points) on 16 vCPUs (Intel Xeon).", "Together these used 14 vCPU-minutes."]}}